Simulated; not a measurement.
{"formula": "BaZnIn2Sn", "space_group": "Imm2", "property": "Bader charges", "method": {"name": "r²SCAN, with Bader's analysis of the density", "program": "our DFT code", "known_error": "In our tests on over 100 crystals, our DFT code's and VASP's mean charges of an element differed by 0.01 e in the median, and by about 0.3 e at most, in perchlorates, where our DFT code's match a calculation with all the electrons."}, "notes": ["Sites are numbered by element in the order of the structure's list, and are given only where an element's atoms differ by 0.05 e or more.", "A Bader charge is not an oxidation state: in a salt it's usually smaller, and in an alloy it also counts how the atoms share the space.", "Our own script averages the atoms' charges, and gives any maximum of the density on a bond between two like atoms of a non-metal or metalloid to those atoms.", "Electrons between the atoms, as in an electride, count as an atom's unless the density has a maximum there.", "The values leave out spin–orbit coupling."], "caution": "The crystal's structure or ground state is in some doubt; see the notes after the results.", "structure": {"cell": {"a": 4.845, "b": 4.898, "c": 11.699}, "sites": [["Ba", "2a", 0, 0, 0], ["Zn", "2a", 0, 0, 0.3795], ["In", "2a", 0, 0, 0.6072], ["In", "2b", 0, 0.5, 0.2594], ["Sn", "2b", 0, 0.5, 0.757]], "relaxed_in": "r²SCAN", "starting_structure": "a calculated one from the Alexandria database"}, "values": {"mean_charges_e": {"Ba": 1.25, "Zn": -0.23, "In": -0.28, "Sn": -0.46}, "charges_of_unlike_sites_e": {"In1": -0.33, "In2": -0.23}, "mean_basin_volumes_Å3": {"Ba": 28.8, "Zn": 20.9, "In": 28.8, "Sn": 31.5}}, "ground_state": {"method": "r²SCAN", "program": "our DFT code", "energy_above_hull_meV_per_atom": 21, "magnetic_order": "none"}, "notes_on_the_results": {"notes": ["The remaining notes are on the crystal's structure and ground state.", "Another structure of this formula, one built by analogy with a form of BaAgIn₂Sn, in space group I4mm, lies 14 meV per atom below the crystal."]}, "run_times": {"this_property": ["Our DFT code, r²SCAN single point with Bader charges (5 atoms, 600 k-points): 31 s on 4 vCPUs (Intel Xeon)."]}}